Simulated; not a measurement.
{"film": "organosilicate glass (SiCOH) with one methyl group to three Si", "gas": "Cl₂", "method": "Plane-wave PAW DFT in VASP 6.6.1, at Γ, in fixed periodic cells with one neutral molecule or atom of the gas. The learned potential PET-MAD-S 1.6, with D3, proposed the sites and paths, and chose the optimiser's steps. Any structure here was then relaxed on r²SCAN+rVV10's own forces, with a cutoff of 400 eV and VASP's standard PAW datasets for most non-metals. Those settings also gave the vibrations, and leave multiple bonds such as N₂'s about 1% too long. Energies are single points at those structures, with more accurate datasets and a cutoff of 600 eV, in r²SCAN+rVV10, rev-vdW-DF2, PBE0-D3(BJ) and r²SCAN. The last lacks long-range dispersion, and any of them may prefer another site or path than the first's. Spin is assumed to be absent. Energies have no zero-point or thermal term, unless they say so.", "cells": "The film is modelled by 5 periodic cells, with no surface, which were chosen from 12 for a low energy and a wide gap. Each was built from chosen groups, with no dangling bond, by Wooten, Winer and Weaire's bond switching on our own rough springs, at a chosen 1.72 g/cm³, so its chemistry is assumed, and a deposited film has more defects. The learned potential PET-MAD-S 1.6 then relaxed each, with or without a brief anneal, and kept whichever of 60 or more local disturbances lowered it, and r²SCAN+rVV10 relaxed it to zero stress. This case tried 5 of them, with their atoms relaxed again in VASP.", "check_against_measurements": "This case has no verdict of its own. r²SCAN+rVV10's medians, with zero-point energy, were compared with measurements by marks that were set beforehand. Plain, melt-quenched amorphous SiO₂ passes, against silica glass. For He, Ne, H₂, O₂, Ar and N₂ the barriers to diffusion are off by 0.11 eV (14%) on average, and the permeabilities, at 200 to 1,000 °C, by a factor of 5. With Kr too, the permeabilities' activation energies are off by 0.16 eV (19%). Ar's barriers are too high, and O₂'s and N₂'s too low. SiO₂ of ordinary density that was built by bond switching is too open: its permeabilities are about 30 times too high, and their activation energies just miss their mark of 25%. A looser set of four barriers to diffusion, whose real films may differ from these cells, is off by 44%, and misses its mark of 35%. He's in amorphous ZrSiO₄ is within 1%, and water's is too low by under 10% in SiO₂ and by about a quarter in porous SiCOH, but H₂'s in hydrogenated carbon is six times too high. Against membranes that probably have pores or defects, with no mark, the activation energies of He and H₂ in SiC:H are six to eight times too high, and in the most methylated SiCOH, He's is about 20% too high and CO₂'s a third of the measured one. So a deposited film may pass a gas far more easily than these cells do.", "known_errors": "These are of the barrier to permeation in r²SCAN+rVV10, with percentages of the values' mean size. A case's cells scatter by 0.42 eV (37%) on average, as a standard deviation, so a median of five is itself rough. In cells of 22 films, nearly all of light elements, eight k-points or single points in a second code (our DFT code) each moved it by under 0.01 eV (under 1%) on average. Relaxing at the final settings moved it by 0.02 eV (1%), mostly through one cell that fell by a fifth. In the learned potential, eight copies of the cell with one molecule lowered it by 0.04 eV (3%) on average, and by up to 0.12 eV, in the 20 that converged. A harder search from another seed gave the same value, to 0.03 eV, in 24 of 28 cells, a lower one in two, a higher one in one, and no path in one. ", "film_alone": {"atoms_in_a_cell": {"Si": 30, "C": 10, "O": 55, "H": 30}, "density_g_per_cm3": 1.81, "median_gap_at_Γ_eV": {"r²SCAN+rVV10": 6.2, "rev-vdW-DF2": 5.37, "PBE0-D3(BJ)": 8.0, "r²SCAN": 6.34}}, "definitions": "A cell's path is the lowest that was found on which the gas can go on without end, in any one direction, through the periodic film. A window is a narrow place between two voids, and a top is a maximum of the energy along a path. The barrier to permeation is the highest top's energy minus the free gas's, and is negative where the whole path lies below that. The barrier to diffusion is that top's energy minus the cell's lowest site's, for a gas that has come to equilibrium among the sites. The gas has to stay whole, with no new covalent bond, though it may bind to a metal's ion, and H₂O, NH₃, HF and H₂ to any cation. Nothing here includes pinholes, cracks, grain boundaries, pores wider than a cell or transport after a reaction, any of which can carry far more in a real film. The potential searched the windows, dropping any hop in which the gas reacts, and it alone shows that a path joins up. DFT converged those of its tops that could be the highest, and their rivals, and then relaxed to both sides of the highest. A ring is a loop of the film's bonds at that top. The gas is followed in straight lines from the top to the minima on both sides, and may cross the smallest ring well before or after the top, which counts only if that ring is still whole. A larger ring is also named if one was found around the gas at the top. A top's lowest vibration is taken for the one along the path, and is left out. The gas's vibrations are harmonic, with the film held. One whose force constant is negative or under 0.05 eV/Å² is listed as soft, and is raised to that wherever it's used. The film's strain energy is that of its atoms as they stand, with the gas taken away, minus the relaxed film's. Two of the film's atoms count as bonded up to 0.33 Å beyond their covalent radii's sum, but not a metal to a metal, Si or Ge, nor two cations that only share an edge. A bond is listed as broken or made only if their distance also changes by more than 0.5 Å.", "cells_with_a_value": 5, "doubts": ["Some of these results are doubtful; see the notes after them."], "median_barrier_to_permeation_eV": {"r²SCAN+rVV10": 0.45, "rev-vdW-DF2": 0.52, "PBE0-D3(BJ)": 0.49, "r²SCAN": 0.83}, "methods_with_dispersion_agree_on_that": {"on_the_sign": true, "spread_eV": 0.07, "as_a_percent_of_r²SCAN+rVV10's": 16}, "median_barrier_to_diffusion_eV": {"r²SCAN+rVV10": 0.98, "rev-vdW-DF2": 1.05, "PBE0-D3(BJ)": 1.03, "r²SCAN": 1.04}, "r²SCAN+rVV10's_medians_with_the_gas's_zero-point_energy_eV": {"permeation": 0.48, "diffusion": 1.0}, "rough_permeability": {"about": "By transition-state theory at each cell's highest top alone: (kT/h) × (q_top/q_gas) × exp(−E/kT) × L²/(3V) ÷ RT. E is the barrier to permeation with no zero-point energy, L the path's repeat and V the cell's volume. q_top is the partition function of the gas's vibrations there, less the lowest, and q_gas the free ideal gas's in a unit volume, both from the bottoms of their wells. Every method takes r²SCAN+rVV10's vibrations. For a dilute gas, the flux through a film is this times the difference in pressure, divided by the thickness. It leaves out other paths and tops, tunnelling, the film's own motion and any change in the film on heating. It's therefore uncertain by a power of ten at best, and by many where the barrier is high, the film is cold or the cells differ. At 25 °C the median cell's lowest site would be half full at about 1e4 Pa, above which the gas isn't dilute and this may not hold.", "median_log10_of_mol_per_m_s_Pa": {"25 °C": {"r²SCAN+rVV10": -24.0, "rev-vdW-DF2": -25.2, "PBE0-D3(BJ)": -24.6, "r²SCAN": -30.4}, "200 °C": {"r²SCAN+rVV10": -20.8, "rev-vdW-DF2": -21.6, "PBE0-D3(BJ)": -21.2, "r²SCAN": -24.9}, "400 °C": {"r²SCAN+rVV10": -19.2, "rev-vdW-DF2": -19.7, "PBE0-D3(BJ)": -19.4, "r²SCAN": -22.0}}, "r²SCAN+rVV10's_in_each_cell": {"25 °C": [-24.0, -14.3, -30.9, -23.4, -27.4], "200 °C": [-20.8, -14.6, -25.4, -20.5, -23.0], "400 °C": [-19.2, -14.7, -22.6, -19.0, -20.7]}}, "by_cell": {"cell 1": {"search": "The potential tried 73 windows and relaxed 90 hops among 57 sites, in 53,036 force calls. The path repeats after 11.9 Å. DFT was run at 5 of its 10 tops, and at 8 of rival paths.", "highest_top": {"energy_above_the_free_gas_eV": {"r²SCAN+rVV10": 0.45, "rev-vdW-DF2": 0.52, "PBE0-D3(BJ)": 0.49, "r²SCAN": 0.83}, "r²SCAN+rVV10": {"it_is": "a converged saddle", "zero-point_energy_above_the_free_gas's_eV": 0.03, "gas's_wavenumbers_per_cm": [50, 90, 150, 160, 550], "gas's_bonds_Å": [1.977], "nearest_contacts_Å": "Cl···H 2.46, Cl···H 2.73, Cl···O 3.00, Cl···C 3.03, Cl···O 3.04, Cl···O 3.06", "gas's_Bader_charge": 0.01, "from_its_centre_to_the_untouched_film's_nearest_atom_Å": 1.52, "film's_largest_move_Å": "H 2.41", "film's_strain_energy_eV": 0.64, "film's_bonds_changed": "none", "gas's_atoms_from_its_centre_Å": "Cl -0.31 -0.74 -0.57; Cl 0.31 0.74 0.57", "film's_atoms_within_4_Å_of_that_centre": "H -2.04 0.50 1.30; H -2.93 -0.28 0.00; C -2.80 -0.25 1.08; O 2.24 -2.26 0.12; O 3.24 0.17 -0.17; O -0.91 -1.77 2.61; O 0.19 2.02 -2.60; O 1.25 -0.47 -3.13; Si -2.34 -1.86 1.85; O 2.58 2.69 -0.07; Si 1.44 1.15 -3.26; Si 3.51 -1.31 0.36; Si 3.39 1.58 -0.93; O 2.79 1.51 -2.42"}}, "barrier_to_diffusion_eV": {"r²SCAN+rVV10": 0.95, "rev-vdW-DF2": 0.98, "PBE0-D3(BJ)": 0.96, "r²SCAN": 0.96}, "the_step_across_that_top_in_r²SCAN+rVV10": {"gas's_move_Å": 3.1, "film's_largest_move_Å": 2.8, "smallest_ring_found_that_the_gas_passes_through": "our search found none, but can miss a large one", "top_above_the_minima_on_its_two_sides,_at_the_relaxations'_settings_eV": [0.13, 0.86]}}, "cell 2": {"search": "The potential tried 73 windows and relaxed 56 hops among 53 sites, in 32,035 force calls. The path repeats after 12.1 Å. DFT was run at 4 of its 8 tops, and at 3 of rival paths.", "highest_top": {"energy_above_the_free_gas_eV": {"r²SCAN+rVV10": -0.1, "rev-vdW-DF2": -0.02, "PBE0-D3(BJ)": -0.08, "r²SCAN": 0.21}, "r²SCAN+rVV10": {"it_is": "the highest of a few structures that were relaxed across the path, as no saddle converged near the proposed one", "zero-point_energy_above_the_free_gas's_eV": 0.02, "gas's_wavenumbers_per_cm": [50, 80, 110, 130, 540], "gas's_bonds_Å": [1.983], "nearest_contacts_Å": "Cl···H 2.56, Cl···H 2.58, Cl···H 2.65, Cl···H 2.87, Cl···H 2.96, Cl···H 3.03", "gas's_Bader_charge": -0.01, "from_its_centre_to_the_untouched_film's_nearest_atom_Å": 1.67, "film's_largest_move_Å": "H 0.99", "film's_strain_energy_eV": 0.16, "film's_bonds_changed": "none", "gas's_atoms_from_its_centre_Å": "Cl 0.77 -0.62 -0.08; Cl -0.77 0.62 0.08", "film's_atoms_within_4_Å_of_that_centre": "H 1.17 1.53 -1.57; H -1.59 -1.46 1.33; H -0.13 -1.40 -2.68; C 0.72 2.07 -2.41; C -1.26 -2.29 1.95; H 2.66 1.35 1.34; H -0.17 2.58 -2.06; H -0.58 -1.92 2.72; H -1.71 2.99 -0.32; H 0.43 1.33 -3.16; H -1.70 0.38 3.00; O 1.13 -3.52 0.79; H -2.50 1.78 2.28; Si -0.48 -3.66 1.00; H 1.19 -0.44 3.72"}}, "barrier_to_diffusion_eV": {"r²SCAN+rVV10": 0.41, "rev-vdW-DF2": 0.45, "PBE0-D3(BJ)": 0.38, "r²SCAN": 0.38}, "the_step_across_that_top_in_r²SCAN+rVV10": {"gas's_move_Å": 2.9, "film's_largest_move_Å": 1.8, "smallest_ring_found_that_the_gas_passes_through": "our search found none, but can miss a large one", "top_above_the_minima_on_its_two_sides,_at_the_relaxations'_settings_eV": [0.2, 0.1]}}, "cell 3": {"search": "The potential tried 72 windows and relaxed 77 hops among 86 sites, in 54,969 force calls. The path repeats after 12.2 Å. DFT was run at 2 of its 7 tops, and at 10 of rival paths.", "highest_top": {"energy_above_the_free_gas_eV": {"r²SCAN+rVV10": 0.83, "rev-vdW-DF2": 0.94, "PBE0-D3(BJ)": 0.96, "r²SCAN": 1.26}, "r²SCAN+rVV10": {"it_is": "a converged saddle", "zero-point_energy_above_the_free_gas's_eV": 0.04, "gas's_wavenumbers_per_cm": [100, 120, 180, 210, 550], "gas's_bonds_Å": [1.972], "nearest_contacts_Å": "Cl···O 2.58, Cl···O 2.63, Cl···H 2.68, Cl···O 2.82, Cl···O 2.86, Cl···O 2.94", "gas's_Bader_charge": -0.03, "from_its_centre_to_the_untouched_film's_nearest_atom_Å": 2.11, "film's_largest_move_Å": "H 1.66", "film's_strain_energy_eV": 0.69, "film's_bonds_changed": "none", "gas's_atoms_from_its_centre_Å": "Cl 0.58 0.74 0.32; Cl -0.58 -0.74 -0.32", "film's_atoms_within_4_Å_of_that_centre": "H -0.40 -0.41 2.54; O -1.70 1.34 -1.93; O 0.86 1.03 -2.59; O 0.66 -2.42 1.58; Si -0.37 2.08 -2.47; C -0.64 0.34 3.29; H -1.52 0.88 2.92; O -1.88 -2.87 0.50; H 0.19 1.05 3.33; O 1.96 2.90 0.42; O 0.01 3.26 -1.43; O 3.28 0.73 -1.37; O 2.26 -0.63 2.80; Si 2.40 0.64 -2.74; Si -0.65 -3.39 1.45; H -2.23 -1.80 -2.58; Si 1.78 -2.16 2.73"}}, "barrier_to_diffusion_eV": {"r²SCAN+rVV10": 1.33, "rev-vdW-DF2": 1.45, "PBE0-D3(BJ)": 1.44, "r²SCAN": 1.45}, "the_step_across_that_top_in_r²SCAN+rVV10": {"gas's_move_Å": 5.6, "film's_largest_move_Å": 1.3, "smallest_ring_found_that_the_gas_passes_through": "Si₉O₉", "top_above_the_minima_on_its_two_sides,_at_the_relaxations'_settings_eV": [0.42, 1.31]}}, "cell 4": {"search": "The potential tried 72 windows and relaxed 58 hops among 77 sites, in 38,374 force calls. The path repeats after 11.9 Å. DFT was run at 3 of its 9 tops, and at 5 of rival paths.", "highest_top": {"energy_above_the_free_gas_eV": {"r²SCAN+rVV10": 0.41, "rev-vdW-DF2": 0.47, "PBE0-D3(BJ)": 0.46, "r²SCAN": 0.8}, "r²SCAN+rVV10": {"it_is": "a converged saddle", "zero-point_energy_above_the_free_gas's_eV": 0.03, "gas's_wavenumbers_per_cm": [70, 100, 120, 160, 550], "gas's_bonds_Å": [1.978], "nearest_contacts_Å": "Cl···H 2.58, Cl···H 2.63, Cl···H 2.89, Cl···H 2.91, Cl···H 2.93, Cl···O 3.04", "gas's_Bader_charge": 0.0, "from_its_centre_to_the_untouched_film's_nearest_atom_Å": 0.96, "film's_largest_move_Å": "H 3.42", "film's_strain_energy_eV": 0.59, "film's_bonds_changed": "none", "gas's_atoms_from_its_centre_Å": "Cl 0.27 -0.92 0.24; Cl -0.27 0.92 -0.24", "film's_atoms_within_4_Å_of_that_centre": "H -0.95 -0.74 -2.15; H 2.33 0.02 -1.55; H 0.98 0.32 2.77; O -2.73 -1.13 0.72; H 2.07 -0.90 2.09; C -1.72 -1.52 -2.10; O 2.40 2.16 0.75; C 2.02 0.02 2.68; H -0.54 2.47 2.22; Si -3.05 -1.16 -0.88; H -1.24 -2.49 -1.96; H 2.00 -1.52 -2.36; C 2.79 -0.91 -1.91; H 3.19 -1.44 -1.04; O -3.63 0.31 -1.26; Si 3.08 1.33 1.96; O -3.26 2.00 0.79"}}, "barrier_to_diffusion_eV": {"r²SCAN+rVV10": 0.98, "rev-vdW-DF2": 1.05, "PBE0-D3(BJ)": 1.03, "r²SCAN": 1.04}, "the_step_across_that_top_in_r²SCAN+rVV10": {"gas's_move_Å": 1.8, "film's_largest_move_Å": 1.1, "smallest_ring_found_that_the_gas_passes_through": "our search found none, but can miss a large one", "top_above_the_minima_on_its_two_sides,_at_the_relaxations'_settings_eV": [0.08, 0.18]}}, "cell 5": {"search": "The potential tried 71 windows and relaxed 67 hops among 104 sites, in 51,081 force calls. The path repeats after 11.9 Å. DFT was run at 7 of its 13 tops, and at 0 of rival paths.", "highest_top": {"energy_above_the_free_gas_eV": {"r²SCAN+rVV10": 0.65, "rev-vdW-DF2": 0.7, "PBE0-D3(BJ)": 0.74, "r²SCAN": 1.05}, "r²SCAN+rVV10": {"it_is": "a converged saddle", "zero-point_energy_above_the_free_gas's_eV": 0.03, "gas's_wavenumbers_per_cm": [90, 90, 110, 140, 560], "gas's_bonds_Å": [1.973], "nearest_contacts_Å": "Cl···H 2.61, Cl···H 2.64, Cl···H 2.75, Cl···H 2.78, Cl···H 2.84, Cl···C 3.10", "gas's_Bader_charge": 0.01, "from_its_centre_to_the_untouched_film's_nearest_atom_Å": 1.66, "film's_largest_move_Å": "H 2.29", "film's_strain_energy_eV": 0.86, "film's_bonds_changed": "none", "gas's_atoms_from_its_centre_Å": "Cl -0.36 -0.86 -0.33; Cl 0.36 0.86 0.33", "film's_atoms_within_4_Å_of_that_centre": "H -2.35 0.88 -0.21; H -1.60 1.24 -1.78; O -0.15 -1.02 2.85; C -2.44 1.47 -1.12; H 2.00 -2.32 -0.44; H 2.22 2.54 -0.40; O -2.65 -0.65 2.03; O 2.42 -0.15 -2.41; H 0.76 -3.13 -1.40; C 1.80 -2.80 -1.40; Si -1.64 -1.65 2.80; O 2.11 0.35 3.04; Si 1.38 -1.05 3.35; H -3.36 1.16 -1.63; C 3.16 2.21 -0.86; Si 2.18 -1.70 -2.84; O -1.62 -3.04 1.96; H 3.68 1.56 -0.15"}}, "barrier_to_diffusion_eV": {"r²SCAN+rVV10": 1.2, "rev-vdW-DF2": 1.21, "PBE0-D3(BJ)": 1.24, "r²SCAN": 1.22}, "the_step_across_that_top_in_r²SCAN+rVV10": {"gas's_move_Å": 5.9, "film's_largest_move_Å": 1.8, "smallest_ring_found_that_the_gas_passes_through": "Si₁₃O₁₃", "top_above_the_minima_on_its_two_sides,_at_the_relaxations'_settings_eV": [1.09, 0.44]}}}, "notes_on_the_results": {"doubts": ["The search in cell 1 stopped at its limit, so a lower path is more likely to have been missed there.", "The search in cell 3 stopped at its limit, so a lower path is more likely to have been missed there.", "The search in cell 4 stopped at its limit, so a lower path is more likely to have been missed there.", "The search in cell 5 stopped at its limit, so a lower path is more likely to have been missed there."]}, "run_times": ["r²SCAN+rVV10 relaxation and vibrations of the free gas, in VASP (2 atoms): 328 s on 16 vCPUs (AMD EPYC).", "single points in r²SCAN+rVV10, then rev-vdW-DF2, then r²SCAN, then PBE0-D3(BJ), in VASP, 16 runs (2 to 127 atoms): 321 to 2,097 s each on 16 vCPUs (AMD EPYC, Intel Xeon).", "r²SCAN+rVV10 relaxation of the film alone, in VASP, 10 runs (125 atoms): 247 to 884 s each on 16 vCPUs (AMD EPYC, Intel Xeon).", "the search for sites and paths with the learned potential PET-MAD-S 1.6, 5 runs (127 atoms): 5,487 to 11,037 s each on 16 vCPUs (AMD EPYC).", "r²SCAN+rVV10 relaxation of the gas at a site, in VASP, 20 runs (127 atoms): 130 to 487 s each on 16 vCPUs (AMD EPYC, Intel Xeon).", "r²SCAN+rVV10 search for the saddle at a top, in VASP, 47 runs (127 atoms): 353 to 3,624 s each on 16 vCPUs (AMD EPYC, Intel Xeon).", "r²SCAN+rVV10 relaxations from both sides of the highest top, in VASP, 5 runs (127 atoms): 1,086 to 2,132 s each on 16 vCPUs (AMD EPYC, Intel Xeon).", "single points in r²SCAN+rVV10, in VASP, 10 runs (125 atoms): 257 to 655 s each on 16 vCPUs (AMD EPYC, Intel Xeon).", "r²SCAN+rVV10 vibrations of the gas in the held film, in VASP, 10 runs (127 atoms): 589 to 1,210 s each on 16 vCPUs (AMD EPYC, Intel Xeon)."]}